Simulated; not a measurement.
{"material": "amorphous InGaZnO₄", "defect": "Ni in place of In", "method": "These results are calculated by density functional theory, in the hybrid HSE06 unless a key names another functional. The film is modelled by 6 periodic cells, with no surface, which were chosen from 8 for a low energy and a wide gap. First the learned potential PET-MAD-S 1.6 quenched them from the melt at about 60 K/ps, with springs to keep hot anions from pairing. r²SCAN then aged each by keeping whichever of over 100 local disturbances lowered it, and r²SCAN+rVV10 relaxed it to zero stress. Plain r²SCAN then relaxed its atoms once more. Each site is a random In atom of a cell. The film only relaxes about the defect, and isn't melted or annealed with it, so an impurity that was there during growth may be bonded otherwise. Our plane-wave PAW DFT code relaxed each charge at fixed volume and spin, first in r²SCAN (500 eV) from distorted starts and from the neighbouring charges' structures, and then in HSE06 (450 eV) from the best of those, and at some sites also from the bond that two holes make in the cell with nothing added, at the k-point (¼, ¼, ¼), with Γ too for the band edges. Spin–orbit coupling and zero-point motion are left out. Charged cells have Kumagai and Oba's correction, and vertical levels that of Gake et al., both in our own code, with the film's dielectric constants from perturbation theory in r²SCAN, at Γ in one to three of its cells. A carrier that is trapped away from the defect gets a point charge of its own, even in a neutral cell. Where such a neutral has one pair and no spin, the defect's point charge is shifted by the dipole of the ions' moves. With a distant carrier the correction is rough, and can be off by more than the error stated below.", "known_error": "In our tests, mostly on vacancies, H and main-group guests in oxides and nitrides, a site's thermodynamic level in HSE06 moved by 0.05 eV in VASP at the same structures (root mean square), by 0.2 in a cell four times as large, and by 0.2 with 60% more starts, which moved a mean of six sites by 0.1. Most hardly moved, and a few by 1 eV or more. Those starts moved HSE06's vertical levels by 0.4 eV, and formation energies in both HSE06 and r²SCAN by 0.2, apart from two sites in Si₃N₄. Where we compared them, HSE06's gaps of such cells lay from about 1.5 eV under measured ones (SiO₂ and AlN) to about 1 over (Nb₂O₅), so whether a level near an edge is in a real film's gap isn't settled.", "check_against_measurements": "In HSE06, eleven vertical levels in amorphous oxides were 0.9 eV from measured absorption, photoemission and detrapping energies (root mean square), which misses our bar of 0.6, though an absorption also has the attraction that these leave out. The error in a change was 1.2 eV, against 2.1 for predicting none. HSE06's thermodynamic levels in two silicate glasses failed against redox potentials in melts: under 80% of pairs were in order, and changes were worse than predicting none. A melt compensates each charge and these cells don't, and the errors follow the defect's charge, by about 1 eV for each unit.", "definitions": "A level is the Fermi level at which two relaxed charges are equal in energy, whatever barrier lies between them. A vertical level keeps the atoms of its first charge, and has no attraction between electron and hole. Each method's edges are its own highest filled and lowest empty levels of the same cell with nothing added. They can be tail states, and they and the film's own traps can lie on the miscoordinated atoms that a fast quench leaves. U is the level at which a charge gains an electron less that at which it loses one. It is given only at sites where every carrier is on or beside the defect, and the spin on the Ni changes in both steps with no bond between anions made or broken, so its mean needn't be the difference of the mean levels. A carrier counts as spread if under about half of it lies in a sphere of 15 atoms' volume. So small a cell can't hold a shallow, hydrogen-like state. A state with no unpaired electron is spin-restricted. Each method has its own state of each charge, which is the lowest that it found before any correction, except that one with a spread carrier has to be 0.7 eV lower to count, and one with a carrier trapped elsewhere 0.5 eV. Charges that weren't tried can be lower, as the film itself can trap further carriers. A bond is any contact within 0.45 Å of the covalent radii's sum that no third atom bridges at over 80°. But two cations, or two anions, that have two N or O neighbours in common count as bonded only if they share a filled orbital near the gap. Formation energies have the Fermi level at the method's own valence edge, and exchange atoms with fcc Ni and tetragonal In. They leave out what the glass itself gained, where undoing the defect shows a gain. If the Ni held all the change, its formal valence would be the charge plus 3. An atom's spin or share is that in its Voronoi cell. Where a state lists contacts between the film's cations, two that have an N or O neighbour in common appear only if they share a filled orbital near the gap. A real bond can be missing from that list.", "charges_tried": ["+1", "0", "−1", "−2"], "site": "6 of 6", "place_angstrom": [7.78, 1.88, 2.81], "bonds_of_the_In_that_was_there_in_r2scan": "O at 2.11, O at 2.14, O at 2.16, O at 2.27, O at 2.30, O at 2.40 Å", "the_host_cells_atoms_by_number_of_bonds_in_r2scan": {"Ga": {"4": 10, "5": 4, "6": 1}, "In": {"5": 8, "6": 7}, "O": {"3": 29, "4": 31}, "Zn": {"3": 1, "4": 10, "5": 4}}, "structure_before_relaxing_made_from_the_r2scan_host": {"lattice_angstrom": [[10.852, 0.009, 0.116], [0.005, 11.096, 0.023], [0.115, 0.02, 10.898]], "positions_angstrom": {"Ga1": [1.98, 8.16, 0.97], "Ga2": [5.51, 4.21, 3.62], "Ga3": [10.78, 1.68, 2.45], "Ga4": [3.16, 4.22, 8.77], "Ga5": [2.85, 0.72, 4.8], "Ga6": [7.01, 8.14, 6.9], "Ga7": [9.15, 3.21, 10.74], "Ga8": [-0.01, 5.17, 2.72], "Ga9": [3.76, 7.09, 9.47], "Ga10": [5.55, 5.18, 7.57], "Ga11": [4.86, 7.73, 2.02], "Ga12": [4.9, 6.99, 5.09], "Ga13": [1.64, 10.48, 9.37], "Ga14": [3.97, 1.52, 7.95], "Ga15": [0.06, 2.41, 5.04], "In16": [0.74, 5.44, 10.12], "In17": [9.33, 0.13, 10.84], "In18": [3.83, 9.48, 6.91], "In19": [6.89, 8.58, 10.39], "In20": [1.81, 6.89, 6.87], "In21": [9.7, 8.4, 8.48], "In22": [9.42, 7.43, 0.89], "In23": [0.25, 2.29, 8.01], "In24": [10.63, 9.72, 3.07], "In25": [7.03, 9.74, 2.78], "In26": [8.84, 0.07, 5.67], "In27": [2.65, 11.22, 1.82], "In28": [6.36, 1.34, 10.68], "In29": [6.59, 5.05, 0.94], "O30": [7.24, 0.03, 4.24], "O31": [2.4, 2.44, 8.46], "O32": [6.36, 2.83, 1.26], "O33": [9.89, 6.07, 4.13], "O34": [5.69, 9.21, 1.35], "O35": [6.45, 10.56, 9.72], "O36": [4.61, 5.48, 9.2], "O37": [4.25, 0.77, 0.54], "O38": [7.52, 0.29, 1.38], "O39": [4.84, 8.38, 10.06], "O40": [3.23, 7.75, 5.34], "O41": [2.32, 6.85, 10.66], "O42": [8.4, 1.73, 9.76], "O43": [2.53, 4.11, 10.57], "O44": [-0.14, 0.96, 6.41], "O45": [4.26, 1.05, 6.19], "O46": [8.71, 8.5, 2.8], "O47": [10.74, 3.49, 9.83], "O48": [7.59, 7.55, 8.59], "O49": [2.96, 8.03, 8.11], "O50": [9.97, 6.67, 9.68], "O51": [7.92, 4.44, 10.33], "O52": [2.38, 10.36, 5.8], "O53": [7.41, 1.24, 6.77], "O54": [4.79, 6.08, 1.21], "O55": [9.07, 9.21, 10.45], "O56": [1.63, 5.49, 5.31], "O57": [1.62, 2.02, 1.53], "O58": [10.26, 9.62, 5.09], "O59": [10.41, 0.04, 1.59], "O60": [4.02, 0.57, 3.37], "O61": [1.85, 5.41, 2.53], "O62": [0.33, 8.14, 1.71], "O63": [2.05, 2.44, 4.96], "O64": [2.31, 9.88, 11.06], "O65": [9.35, 2.55, 1.52], "O66": [4.03, 3.65, 2.54], "O67": [5.84, 9.59, 6.77], "O68": [3.09, 8.12, 2.42], "O69": [3.36, 10.88, 8.65], "O70": [6.24, 2.58, 4.07], "O71": [5.53, 6.85, 6.8], "O72": [7.85, 7.39, 5.49], "O73": [10.42, 3.55, 6.54], "O74": [10.58, 7.14, 6.85], "O75": [5.79, 7.75, 3.66], "O76": [4.19, 3.95, 7.16], "O77": [1.3, 11.23, 3.43], "O78": [8.48, 9.68, 7.24], "O79": [10.24, 5.44, 1.14], "O80": [9.61, 1.44, 4.08], "O81": [7.25, 4.56, 7.67], "O82": [7.41, 6.98, 0.69], "O83": [0.5, 0.83, 9.68], "O84": [4.46, 5.23, 4.71], "O85": [0.61, 9.52, 8.22], "O86": [7.01, 5.08, 3.0], "O87": [1.76, 5.32, 8.25], "O88": [5.48, 2.07, 8.86], "O89": [0.21, 3.41, 3.37], "Zn90": [6.93, 10.81, 7.91], "Zn91": [4.45, 10.25, 10.31], "Zn92": [3.23, 5.01, 1.14], "Zn93": [7.74, 6.73, 3.68], "Zn94": [10.51, 5.32, 5.87], "Zn95": [1.59, 2.38, 10.54], "Zn96": [7.19, 2.69, 8.01], "Zn97": [9.67, 7.8, 5.23], "Zn98": [2.2, 3.36, 3.05], "Zn99": [2.99, 4.13, 5.66], "Zn100": [5.96, 1.13, 5.34], "Zn101": [0.63, 10.22, 6.4], "Zn102": [4.82, 1.91, 2.2], "Zn103": [8.26, 5.74, 8.96], "Zn104": [2.43, 6.71, 3.83], "Ni105": [7.78, 1.88, 2.81]}}, "gap_in_hse06_ev": 2.77, "gap_in_r2scan_ev": 1.54, "levels": [{"charges": "+1/0", "above_valence_edge_in_hse06_ev": 2.11, "below_conduction_edge_in_hse06_ev": 0.66, "above_valence_edge_in_r2scan_ev": 0.02, "notes_on_hse06": ["Here a carrier lies mainly on the film's atoms beyond the defect's first neighbours at charge +1, in a trap that the film has anyway or that the defect made."]}, {"charges": "0/−1", "above_valence_edge_in_hse06_ev": 1.09, "below_conduction_edge_in_hse06_ev": 1.67, "above_valence_edge_in_r2scan_ev": 0.6}, {"charges": "−1/−2", "above_valence_edge_in_hse06_ev": null, "below_conduction_edge_in_hse06_ev": null, "notes_on_hse06": ["Here there is no value, as a carrier is spread over the cell at charge −2."]}, {"charges": "+1/−1", "above_valence_edge_in_hse06_ev": 1.6, "below_conduction_edge_in_hse06_ev": 1.17, "above_valence_edge_in_r2scan_ev": 0.31, "notes_on_hse06": ["Here a carrier lies mainly on the film's atoms beyond the defect's first neighbours at charge +1, in a trap that the film has anyway or that the defect made."]}], "vertical_levels": [{"from_charge": "0", "to_charge": "−1", "above_valence_edge_in_hse06_ev": 2.58, "below_conduction_edge_in_hse06_ev": 0.19}, {"from_charge": "−1", "to_charge": "0", "above_valence_edge_in_hse06_ev": 0.02, "below_conduction_edge_in_hse06_ev": 2.74}], "states_in_hse06": [{"charge": "+1", "unpaired_electrons": 2, "carriers": "some trapped elsewhere in the film", "lowest_of_the_charges_tried_at_fermi_levels": "below 1.60 eV", "formation_energy_in_r2scan_ev": 2.85, "correction_included_in_hse06_ev": 0.04, "bonds_of_the_added_Ni": "O at 2.02, O at 2.05, O at 2.09, O at 2.10, O at 2.15, O at 2.23 Å", "new_bonds_between_anions": ["O32–O66 at 1.44 Å"], "atoms_with_most_spin": [{"atom": "Ni105", "spin": 1.75}], "trapped_pairs": [{"what": "two holes, in a new bond", "mainly_on": [{"atom": "O32", "from_the_added_atom_angstrom": 4.4, "bonds": "O at 1.44, In at 2.15, Zn at 2.26, In at 2.28 Å"}, {"atom": "O66", "from_the_added_atom_angstrom": 4.1, "bonds": "O at 1.44, Ga at 1.97, Zn at 2.10 Å"}]}], "other_minima": [{"uncorrected_energy_over_this_in_hse06_ev": 1.14, "unpaired_electrons": 4}, {"uncorrected_energy_over_this_in_hse06_ev": 1.55, "unpaired_electrons": 2, "carriers": "on or beside the defect"}, {"uncorrected_energy_over_this_in_hse06_ev": 1.86, "unpaired_electrons": 0, "carriers": "on or beside the defect"}], "unpaired_electrons_tried_in_either_method": [0, 2, 4], "starts": {"HSE06": 4, "r²SCAN": 19}, "largest_force_ev_per_angstrom": 0.04, "relaxed_positions_of_atoms_that_moved_over_0.15_angstrom": {"Ga1": [1.86, 8.34, 0.89], "Ga2": [5.7, 3.93, 3.68], "Ga5": [3.14, 0.81, 4.86], "Ga7": [9.0, 3.12, 10.87], "Ga9": [3.77, 7.21, 9.57], "Ga10": [5.59, 5.17, 7.73], "Ga11": [4.66, 8.01, 2.11], "Ga12": [4.79, 6.68, 5.11], "In17": [8.4, 0.09, 10.92], "In23": [-0.33, 2.13, 8.17], "In24": [10.32, 9.75, 2.87], "In25": [7.04, 9.04, 3.61], "In27": [2.5, 11.4, 1.67], "In28": [5.72, 2.21, 10.9], "In29": [6.28, 5.26, 0.97], "O30": [7.28, -0.15, 4.24], "O32": [4.61, 3.72, 1.13], "O33": [9.95, 5.95, 4.22], "O34": [5.93, 9.32, 1.75], "O35": [6.61, 10.56, 9.78], "O38": [6.84, 1.1, 1.28], "O39": [4.79, 8.52, 10.29], "O42": [8.66, 1.72, 9.55], "O43": [2.37, 4.24, 10.53], "O45": [4.43, 1.19, 6.16], "O46": [8.63, 8.09, 2.7], "O47": [10.44, 3.64, 9.82], "O51": [7.27, 3.78, 10.76], "O52": [2.47, 10.41, 5.65], "O54": [4.62, 6.43, 1.21], "O57": [1.48, 2.14, 1.4], "O58": [10.29, 9.58, 4.94], "O59": [9.3, 0.11, 1.84], "O60": [3.89, 0.37, 3.26], "O62": [0.19, 8.29, 1.52], "O63": [2.15, 2.4, 4.85], "O64": [2.22, 10.0, 10.95], "O65": [9.24, 2.66, 1.67], "O66": [4.3, 3.27, 2.47], "O68": [2.87, 8.27, 2.43], "O69": [3.39, 10.9, 8.49], "O70": [6.65, 2.48, 4.04], "O71": [5.71, 6.67, 6.67], "O72": [7.8, 7.69, 5.19], "O75": [5.47, 7.68, 3.76], "O77": [0.89, 11.25, 2.93], "O81": [7.28, 4.55, 8.04], "O82": [7.46, 6.68, 0.12], "O83": [0.6, 0.91, 9.61], "O84": [4.49, 4.94, 4.61], "Zn91": [4.55, 10.43, 10.06], "Zn92": [3.05, 5.35, 0.97], "Zn93": [8.1, 6.31, 3.7], "Zn94": [10.61, 5.23, 6.02], "Zn95": [1.58, 2.44, 10.39], "Zn96": [7.28, 2.61, 8.2], "Zn98": [2.25, 3.29, 2.89], "Zn100": [6.2, 1.23, 5.37], "Zn101": [0.7, 10.22, 6.26], "Zn102": [5.41, 0.11, 2.11], "Zn103": [8.2, 5.82, 9.18], "Ni105": [8.01, 1.47, 2.89]}}, {"charge": "0", "unpaired_electrons": 3, "carriers": "on or beside the defect", "formation_energy_in_r2scan_ev": 2.88, "bonds_of_the_added_Ni": "O at 1.79, O at 1.86, O at 1.87, O at 1.97 Å", "atoms_with_most_spin": [{"atom": "Ni105", "spin": 2.06}, {"atom": "O38", "spin": 0.38, "from_the_added_atom_angstrom": 1.8, "bonds": "Ni at 1.79, In at 2.19, In at 2.28 Å"}, {"atom": "O70", "spin": 0.17, "from_the_added_atom_angstrom": 1.9, "bonds": "Ni at 1.87, Ga at 1.88, Zn at 2.01 Å"}, {"atom": "O65", "spin": 0.16, "from_the_added_atom_angstrom": 1.9, "bonds": "Ga at 1.85, Ni at 1.86, Ga at 1.90 Å"}], "other_minima": [{"uncorrected_energy_over_this_in_hse06_ev": 0.24, "unpaired_electrons": 1}, {"uncorrected_energy_over_this_in_hse06_ev": 0.28, "unpaired_electrons": 1}, {"uncorrected_energy_over_this_in_hse06_ev": 1.21, "unpaired_electrons": 3, "carriers": "some away from the defect"}, {"uncorrected_energy_over_this_in_hse06_ev": 1.21, "unpaired_electrons": 1, "carriers": "some spread over the cell"}], "unpaired_electrons_tried_in_either_method": [1, 3], "starts": {"HSE06": 6, "r²SCAN": 19}, "largest_force_ev_per_angstrom": 0.013, "relaxed_positions_of_atoms_that_moved_over_0.15_angstrom": {"Ga3": [10.51, 1.8, 2.49], "In17": [9.56, 0.08, 10.67], "In18": [3.84, 9.33, 6.92], "O30": [7.21, -0.26, 4.5], "O32": [6.26, 2.95, 1.1], "O38": [7.17, 0.56, 1.61], "O42": [8.45, 1.65, 9.92], "O45": [4.33, 1.23, 6.08], "O52": [2.48, 10.43, 5.93], "O57": [1.43, 1.96, 1.62], "O59": [10.13, 0.15, 1.67], "O65": [9.09, 2.73, 1.63], "O70": [6.35, 2.53, 3.81], "O77": [1.48, 10.86, 3.41], "O80": [9.8, 1.31, 4.17], "Zn96": [7.03, 2.79, 7.76], "Zn100": [6.04, 1.11, 5.2], "Ni105": [7.5, 2.13, 2.4]}}, {"charge": "−1", "unpaired_electrons": 2, "carriers": "on or beside the defect", "lowest_of_the_charges_tried_at_fermi_levels": "above 1.60 eV", "formation_energy_in_r2scan_ev": 3.48, "correction_included_in_hse06_ev": 0.21, "bonds_of_the_added_Ni": "O at 1.95, O at 1.97, O at 2.02, O at 2.03 Å", "atoms_with_most_spin": [{"atom": "Ni105", "spin": 1.75}], "unpaired_electrons_tried_in_either_method": [0, 2], "starts": {"HSE06": 1, "r²SCAN": 12}, "largest_force_ev_per_angstrom": 0.043, "relaxed_positions_of_atoms_that_moved_over_0.15_angstrom": {"Ga3": [10.58, 1.77, 2.44], "In25": [7.12, 9.93, 2.7], "O30": [7.19, -0.27, 4.45], "O32": [6.29, 2.94, 1.1], "O38": [7.47, 0.47, 1.36], "O70": [6.27, 2.48, 3.82], "O77": [1.51, 10.89, 3.44], "O80": [9.77, 1.31, 4.12], "O84": [4.57, 5.09, 4.8], "Ni105": [7.62, 2.19, 2.42]}}, {"charge": "−2", "unpaired_electrons": 1, "carriers": "some spread over the cell", "bonds_of_the_added_Ni": "O at 1.95, O at 1.97, O at 2.02, O at 2.03 Å", "atoms_with_most_spin": [{"atom": "Ni105", "spin": 1.74}], "other_minima": [{"uncorrected_energy_over_this_in_hse06_ev": 0.0, "unpaired_electrons": 3}], "unpaired_electrons_tried_in_either_method": [1, 3], "starts": {"HSE06": 4, "r²SCAN": 13}, "largest_force_ev_per_angstrom": 0.03, "relaxed_positions_of_atoms_that_moved_over_0.15_angstrom": {"Ga3": [10.58, 1.77, 2.43], "In25": [7.12, 9.94, 2.69], "O30": [7.18, -0.27, 4.45], "O32": [6.29, 2.95, 1.1], "O38": [7.47, 0.48, 1.36], "O70": [6.27, 2.48, 3.82], "O77": [1.5, 10.93, 3.45], "O80": [9.75, 1.33, 4.1], "O84": [4.56, 5.1, 4.78], "Ni105": [7.62, 2.2, 2.42]}}]}